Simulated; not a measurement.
{"formula": "Sr3NF3", "space_group": "Pm-3m", "property": "spin–orbit splittings at the band edges", "method": {"name": "r²SCAN with spin–orbit coupling", "program": "dft", "known_error": "In our tests on 11 semiconductors with no atom heavier than tellurium, r²SCAN's split-off energies were typically 5% under the measured ones (in Carrier and Wei, arXiv:cond-mat/0403409), while its gaps are usually too narrow, and its spin splittings have had only one test against measurement (Sakano et al., arXiv:1205.3005)."}, "notes": ["The bands, and so the gap, were made self-consistent with spin–orbit coupling, with no atom moved.", "The crystal has an inversion, which with time reversal keeps every level twofold, so no band's spins are split.", "The remaining notes are on the crystal's structure and ground state.", "The gap in r²SCAN is typically 20 to 30% too narrow, by our tests."], "structure": {"cell": {"a": 5.144}, "sites": [["Sr", "3c", 0, 0.5, 0.5], ["N", "1b", 0.5, 0.5, 0.5], ["F", "3d", 0.5, 0, 0]], "relaxed_in": "r²SCAN", "starting_structure": "a guess, made by putting other elements into another crystal's structure, and relaxing or resizing it with learned potentials"}, "values": {"r²SCAN_gap_without_the_coupling_eV": 1.52, "r²SCAN_gap_with_the_coupling_eV": 1.49, "valence_top_at": "Γ", "conduction_bottom_at": "Γ", "valence_split_off_energy_eV": 0.039, "valence_spin_splitting_meV": 0, "valence_spin_splitting_coefficient_α_eV_Å": 0, "conduction_spin_splitting_meV": 0, "conduction_spin_splitting_coefficient_α_eV_Å": 0}, "ground_state": {"method": "r²SCAN", "program": "dft", "energy_above_hull_meV_per_atom": 86, "magnetic_order": "none"}, "notes_on_the_results": {"notes": ["Without the coupling, the valence edge at Γ is a threefold level. With it, the edge there is twofold, counting spins, and a fourfold level lies 39 meV lower, which is the split-off energy. The coupling has the reverse of its sign in p orbitals, so papers often give this energy a minus sign.", "Without the coupling, the conduction edge isn't a threefold level that lies clear of the other bands, so it gets no split-off energy."]}, "run_times": {"this_property": ["r²SCAN+SOC single point with band energies (7 atoms, 5×5×5 k-mesh, with a search for the band edges over many further k-points): 7 s on 16 vCPUs (AMD EPYC)."]}}